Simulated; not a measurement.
{"formula": "GaCrVO6", "space_group": "P4_2nm", "property": "band gap", "method": {"name": "HSE06, without phonons or spin–orbit coupling", "program": "dft", "known_error": "In our tests on 44 magnetic insulators of 3d metals, HSE06 missed the measured gap, mostly an edge of absorption, by 0.7 eV on average, and was usually too wide."}, "notes": ["HSE06 can hold up moments and open a false gap in a compound that is really a metal, as many with one d electron or a mixed valence are.", "The remaining notes are on the crystal's structure and ground state.", "r²SCAN+U can choose the wrong magnetic order, or give one to a crystal that really has none."], "values": {"band_gap_eV": 1.5, "gap_type": "direct", "valence_top_at": "Γ", "conduction_bottom_at": "Γ", "least_direct_gap_eV": 1.5, "sizes_of_the_largest_moments_within_atomic_spheres_μB": {"Cr": 1.73}}, "structure": {"cell": {"a": 4.461, "c": 8.743}, "sites": [["Ga", "2a", 0, 0, 0], ["Cr", "2a", 0, 0, 0.3316], ["V", "2a", 0, 0, 0.6591], ["O", "4c", 0.1924, 0.1924, 0.5081], ["O", "4c", 0.2026, 0.2026, 0.8301], ["O", "4c", 0.2035, 0.2035, 0.1728]], "relaxed_in": "r²SCAN+U (U = 1 eV on Cr and 1 eV on V)", "starting_structure": "a calculated one from the Alexandria database"}, "ground_state": {"method": "r²SCAN+U", "program": "dft", "energy_above_hull_meV_per_atom": 89, "band_gap_eV": 0.32, "magnetic_order": "ferromagnetic"}, "notes_on_the_results": {"notes": ["Both edges belong to the majority spin."]}, "run_times": {"this_property": ["HSE06 single point with band energies (18 atoms, 75 k-points, bands at 4 k-points, spin-polarised): 50 s on 16 vCPUs (AMD EPYC)."]}}